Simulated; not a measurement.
{"formula": "HfCu6Zn6", "space_group": "Immm", "property": "electric field gradients and quadrupole couplings", "method": {"name": "r²SCAN", "program": "dft", "known_error": "In our tests on 74 crystals, 83 quadrupole couplings of various elements lay typically 10% from the measured ones, and within 25% four times in five, though small ones can be far off."}, "notes": ["The gradients are for atoms at rest. Vzz is the tensor's principal value of largest size. A coupling is the size of eQVzz/h, for the isotope's tabulated quadrupole moment Q (Stone, IAEA, INDC(NDS)-0833, 2021). A site's number counts its element's sites in the structure's order.", "Spin–orbit coupling is left out, which can move the gradients at and beside Hf. In our tests it moved some heavy elements' by next to nothing, and Bi's in Bi₂Se₃ by over half."], "caution": "Some of these results are doubtful; see the notes after them.", "values": {"sites": {"Hf": {"Vzz_1e21_V_per_m2": 5.69, "asymmetry": 0.59, "isotope": "177Hf", "quadrupole_coupling_size_MHz": 463, "highest_NQR_line_MHz": 95.6}, "Cu1": {"Vzz_1e21_V_per_m2": -3.39, "asymmetry": 0.73, "Vzz_axis": "along c", "isotope": "63Cu", "quadrupole_coupling_size_MHz": 18.0, "highest_NQR_line_MHz": 9.77}, "Cu2": {"Vzz_1e21_V_per_m2": 3.1, "asymmetry": 0.7, "Vzz_axis": "at 83° to its shortest bond (to Cu)", "isotope": "63Cu", "quadrupole_coupling_size_MHz": 16.5, "highest_NQR_line_MHz": 8.88}, "Zn1": {"Vzz_1e21_V_per_m2": -0.84, "asymmetry": 0.62, "isotope": "67Zn", "quadrupole_coupling_size_MHz": 2.48, "highest_NQR_line_MHz": 0.7}, "Zn2": {"Vzz_1e21_V_per_m2": 3.44, "asymmetry": 0.38, "isotope": "67Zn", "quadrupole_coupling_size_MHz": 10.1, "highest_NQR_line_MHz": 2.96}, "Zn3": {"Vzz_1e21_V_per_m2": -4.58, "asymmetry": 0.74, "isotope": "67Zn", "quadrupole_coupling_size_MHz": 13.5, "highest_NQR_line_MHz": 3.73}}}, "structure": {"cell": {"a": 4.821, "b": 8.415, "c": 8.545}, "sites": [["Hf", "2a", 0, 0, 0], ["Cu", "4h", 0, 0.2807, 0.5], ["Cu", "8k", 0.25, 0.25, 0.25], ["Zn", "4g", 0, 0.3437, 0], ["Zn", "4i", 0, 0, 0.3481], ["Zn", "4j", 0.5, 0, 0.1988]], "relaxed_in": "r²SCAN", "starting_structure": "a calculated one from the Alexandria database"}, "ground_state": {"method": "r²SCAN", "program": "dft", "energy_above_hull_meV_per_atom": 24, "magnetic_order": "none"}, "notes_on_the_results": {"notes": ["At Cu1, a coarser mesh of k-points changes the gradient by 5%.", "At Cu2, a coarser mesh of k-points changes the gradient by 6%.", "By Löwdin's projections, Cu1's d orbitals hold 9.78 electrons, and dxy + dx²−y² − (dxz + dyz)/2 − dz² is 0.00, with z along the axis of Vzz; Cu2's d orbitals hold 9.79 electrons, and dxy + dx²−y² − (dxz + dyz)/2 − dz² is −0.02, with z along the axis of Vzz. These counts move charge from anions to cations, so they compare only between sites with like neighbours, and to about 0.03 electron. A positive imbalance makes Vzz more positive, but uneven p orbitals, which aren't counted, often outweigh it.", "At Hf, Zn1, Zn2 and Zn3, a coarser mesh of k-points may change the gradient by up to a quarter, or by 0.04 × 10²¹ V/m² where it is small."]}, "run_times": {"this_property": ["r²SCAN single point with electric field gradients, 2 runs (13 atoms): 11 s (500 k-points) and 34 s (1,215 k-points) on 16 vCPUs.", "r²SCAN single point (13 atoms, 500 k-points): 28 s on 16 vCPUs (AMD EPYC).", "Together these used 19 vCPU-minutes."]}}